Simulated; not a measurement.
{"step": "acac* → CH3C(O)CC(CH3)O* + H*", "abbreviations": {"acac": "acetylacetonate, C5H7O2"}, "face": "Mo(110)", "about": "Part of a network of reactions for the thermal atomic layer deposition of Mo on itself. The slab was cut from the crystal at rev-vdW-DF2's lattice (a = 3.149 Å), and is 6.7 Å thick, with its lowest 50% of atoms held. In rev-vdW-DF2's tests of this slab with Cl, CO and an adatom, a finer k-mesh than the energies' moved an energy of adsorption by up to 0.03 eV (1.5%), a wider cell (where the site was the same) by 0.02 eV (0.8%), and more held layers by 0.02 eV (0.9%), where the percentages are of those energies' mean size. ", "method": "Plane-wave PAW DFT in our DFT code. rev-vdW-DF2 made the structures and vibrations, from starts that learned potentials proposed, and r²SCAN+rVV10, optB88-vdW and RPBE are single points on those structures. optB88-vdW is close kin to rev-vdW-DF2, so their agreement shows little, and RPBE has no dispersion, so it binds large fragments too weakly. A star marks what is adsorbed. Each fragment is alone in its cell on a clean face, where a film that grows is crowded and rough. Energies are electronic, with no zero-point energy unless they say so. The slab is Mo64, with its lowest 32 atoms held, in a cell of 1.12 nm² by 25 Å, with a dipole correction. Its k-mesh is 2×2 shifted for structures and 3×3 for energies, which are extrapolated from a Gaussian smearing of 0.2 eV. Each energy had a search for lower electronic states. rev-vdW-DF2's also tested for a magnet, and the other methods have spin only where it found one. Wavenumbers are with the slab held still, so by the reduced mass the stretch of a bond to one of its atoms is too low, by up to about half where that atom is much the lighter. Reactants and products are each at their lowest found, and apart, from runs that aren't among those timed here. Atoms count as bonded within 1.22 times the sum of their covalent radii plus 0.1 Å, and hollows of different stacking aren't told apart.", "search": "The learned potential PET-MAD began 18 scans and 40 guesses with the bonds half made, and refined the lowest, which it also tried at 24 other places. Another learned potential climbed from 32 copies of the lowest tops. DFT tried 2 of the lowest paths, and a lower one may exist. Moves between sites and conformers are taken to be faster than the step. One calculator jumped between all these structures, which is the likely cause of any warning on its trajectory's energy.", "known_errors": ["Against 15 barriers of small molecules on Ru, Rh, Ir and NiAl, derived from measurements (three are those of functionals that match molecular beams, one of them RPBE), the mean absolute error was 0.41 eV (46% of the mean size) in rev-vdW-DF2, 0.50 (55%) in r²SCAN+rVV10, 0.35 (39%) in optB88-vdW and 0.16 (18%) in RPBE. On average rev-vdW-DF2 put the 7 from the gas 0.56 eV (77%) too low, the 5 splittings on the surface 0.29 eV (31%) too low and the 3 recombinations 0.28 eV (22%) too high. In rev-vdW-DF2, 29 differences between them of over 0.2 eV (0.87 on average) were 58% off, and 86% had the right sign. So rev-vdW-DF2 missed our pass mark (0.2 eV and 25%, with differences under 50% off and 85% right in sign). RPBE met it. Trends between faces are barely tested. No measured case had a halogen, a precursor or a large ligand, or was on Mo or a silicide.", "A random 162 steps were searched again on PET-MAD alone, about three times as hard and from another seed. In rev-vdW-DF2 its top was over 0.1 eV lower (about 14% of a typical barrier) in 24, and that much higher in 11. Only 10 of the lower ones were converged saddles that lead to the products, and those were at most 0.5 eV lower.", "As a test of the program alone, VASP made r²SCAN+rVV10 single points on the same structures for 1099 steps of smaller fragments without spin. Its barriers differed from our DFT code's by a mean 0.004 eV (0.6% of their mean size), and by at most 0.03."], "outcome": "The top is a saddle that was converged on DFT's forces, with a negative curvature along its mode. DFT relaxations from its two sides gave the structures before and after it. Those could stop at 0.05 eV/Å, so either may be a shelf and no true minimum.", "top_above_the_reactants_eV": {"rev-vdW-DF2": 0.48, "r²SCAN+rVV10": 0.42, "optB88-vdW": 0.6, "RPBE": 0.58, "range": "0.18 eV, 35% of their mean size (0.18 eV without RPBE)"}, "reaction_energy_eV": {"rev-vdW-DF2": -0.52, "r²SCAN+rVV10": -0.54, "optB88-vdW": -0.47, "RPBE": -0.58, "range": "0.11 eV, 21% of their mean size (0.07 eV without RPBE)", "signs": "agree"}, "rates": {"about": "By transition-state theory, at kT/h over the highest in free energy of the top and the two sides, with no tunnelling, diffusion or count of equivalent paths. Where two fragments meet, a constant is per site, and is to be multiplied by both coverages. The adsorbate's atoms vibrate harmonically on a rigid slab, with imaginary modes and those under 50 cm⁻¹ raised to that, which understates the entropy of what is loosely bound.", "°C": [200, 300, 400], "forward": {"rev-vdW-DF2_zero_point_change_to_the_top_eV": -0.16, "rev-vdW-DF2_prefactor_over_the_top_at_300_°C_per_s": "7.1e+12", "log10_rate_constant_per_s": {"rev-vdW-DF2": [9.3, 10.0, 10.5], "r²SCAN+rVV10": [10.0, 10.6, 11.0], "optB88-vdW": [8.1, 9.0, 9.6], "RPBE": [8.3, 9.2, 9.8], "range": [1.9, 1.6, 1.4], "range_without_RPBE": [1.9, 1.6, 1.4]}}, "backward": {"rev-vdW-DF2_zero_point_change_to_the_top_eV": -0.03, "rev-vdW-DF2_prefactor_over_the_top_at_300_°C_per_s": "2.9e+12", "log10_rate_constant_per_s": {"rev-vdW-DF2": [2.0, 3.8, 5.1], "r²SCAN+rVV10": [2.5, 4.3, 5.5], "optB88-vdW": [1.3, 3.3, 4.7], "RPBE": [0.4, 2.5, 4.0], "range": [2.1, 1.8, 1.5], "range_without_RPBE": [1.2, 1.0, 0.8]}}}, "in_rev-vdW-DF2": {"apart": {"acac*": "C to 1 Mo (×2); O to 2 Mo (×2); C to 2 Mo", "CH3C(O)CC(CH3)O*": "C to 1 Mo (×2); O to 2 Mo (×2); C to 2 Mo", "H*": "H to 3 Mo"}, "along_the_path": {"before": {"eV_against_the_top_on_the_structures_mesh": -0.39, "parting_C7–H8_Å": 1.14, "bonded": "C to 2 Mo (×3); O to 2 Mo; O to 3 Mo"}, "top": {"eV_against_the_top_on_the_structures_mesh": 0.0, "parting_C7–H8_Å": 1.56, "bonded": "C to 2 Mo (×3); O to 2 Mo; H to 1 Mo; O to 3 Mo"}, "after": {"eV_against_the_top_on_the_structures_mesh": -0.76, "parting_C7–H8_Å": 2.62, "bonded": "C to 1 Mo; O to 2 Mo; C to 2 Mo (×2); H to 3 Mo; O to 3 Mo"}}, "at_the_top": {"bonds_to_the_slab_Å": {"C5–Mo(s)": [2.42, 2.64], "O6–Mo(s)": [2.12, 2.17], "C7–Mo(s)": [2.16, 2.24], "H8–Mo(s)": [1.84], "C9–Mo(s)": [2.41, 2.52], "O14–Mo(s)": [2.17, 2.18, 2.26]}, "own_bonds_Å": {"C1–C5": 1.51, "C5–O6": 1.4, "C5–C7": 1.43, "C7–C9": 1.45, "C9–C10": 1.51, "C9–O14": 1.44}, "bader_charge_e": -2.0, "bader_charges_e": {"C1": 0.04, "C5": 0.34, "O6": -1.09, "C7": -0.4, "C9": 0.22, "C10": 0.04, "O14": -1.11}, "work_function_eV": {"clean": 4.84, "with_it": 4.17}, "d_band_centre_of_the_bonded_atoms_when_clean_eV": -0.21, "largest_move_of_a_slab_atom_Å": 0.17, "wavenumbers_cm-1": "1006i 106 123 130 165 176 201 245 268 290 308 326 384 412 476 524 563 610 643 747 818 914 990 998 1008 1068 1123 1213 1346 1356 1366 1408 1419 1426 1433 1499 2915 2924 2995 3001 3040 3054", "structure_Å": "C1 0.00 0.00 3.30; H2 0.49 0.97 3.41; H3 -0.59 -0.21 4.21; H4 0.78 -0.77 3.21; C5 -0.89 -0.04 2.08; O6 -1.19 -1.35 1.69; C7 -1.89 0.93 1.75; H8 -3.21 0.10 1.64; C9 -1.83 2.36 1.98; C10 -1.38 3.06 3.23; H11 -1.98 2.72 4.10; H12 -0.32 2.88 3.44; H13 -1.52 4.15 3.12; O14 -3.04 2.92 1.45; Mo(s) 0.21 -1.40 0.10; Mo(s) -0.55 1.29 0.09; Mo(s) -2.61 -1.39 0.04; Mo(s) -3.43 1.13 0.13; Mo(s) -1.60 3.78 0.04; Mo(s) -4.40 3.85 0.04"}}, "run_times": ["a search for a fragment's poses with the learned potential PET-MAD (78 atoms): 372 s on 16 vCPUs (AMD EPYC).", "a search for a step's saddles with the learned potential PET-MAD (78 atoms): 528 s on 16 vCPUs (AMD EPYC).", "rev-vdW-DF2 search for a saddle and its ends in our DFT code, with the learned potential PET-MAD choosing the steps (78 atoms): 1,524 s on 16 vCPUs (Intel Xeon).", "rev-vdW-DF2 relaxation of a slab in our DFT code (64 atoms): 29 s on 16 vCPUs (AMD EPYC).", "rev-vdW-DF2 single point on a slab in our DFT code, with a search for lower electronic states, 3 runs (64 to 78 atoms): 20 to 351 s each on 16 vCPUs (AMD EPYC).", "r²SCAN+rVV10 single point on a slab in our DFT code, with a search for lower electronic states, 2 runs (64 to 78 atoms): 166 to 718 s each on 16 vCPUs (AMD EPYC, Intel Xeon).", "optB88-vdW single point on a slab in our DFT code, with a search for lower electronic states, 2 runs (64 to 78 atoms): 41 to 84 s each on 16 vCPUs (AMD EPYC, Intel Xeon).", "RPBE single point on a slab in our DFT code, with a search for lower electronic states, 2 runs (64 to 78 atoms): 45 to 171 s each on 16 vCPUs (AMD EPYC, Intel Xeon).", "searches for saddles and their ends with a learned potential, and not DFT (78 atoms): 6 s on one shared H100.", "rev-vdW-DF2 force constants of an adsorbate by finite differences in our DFT code, 3 runs (78 atoms): 376 to 739 s each on 16 vCPUs (AMD EPYC, Intel Xeon)."]}